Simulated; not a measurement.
{"formula": "C8H12MnN10O2", "space_group": "Cc", "property": "band gap", "method": {"name": "HSE06, without phonons or spin–orbit coupling", "program": "dft", "known_error": "We have no test on such salts of divalent manganese, and in our tests on ten ionic halides without moments, to which it gave 4 to 6 eV, HSE06 was 1.1 to 2.6 eV narrower than the measured band gap."}, "notes": ["Excitations within a partly filled d shell can absorb light far below this gap.", "Coordinates of k are in the reciprocal axes of the conventional cell.", "The remaining notes are on the crystal's structure and ground state.", "r²SCAN+rVV10 can choose the wrong magnetic order, or give one to a crystal that really has none."], "caution": "The crystal's structure or ground state is in some doubt; see the notes after the results.", "structure": {"cell": {"a": 9.279, "b": 18.164, "c": 8.326, "beta": 114.25}, "sites": [["Mn", "4a", 0.0005, 0.1328, -0.0015], ["C", "4a", 0.0081, 0.0165, 0.6979], ["C", "4a", 0.0159, 0.442, 0.8331], ["C", "4a", 0.1566, 0.445, 0.7819], ["C", "4a", 0.2856, 0.4909, 0.913], ["C", "4a", 0.2929, 0.2326, 0.2844], ["C", "4a", 0.3386, 0.1778, 0.7339], ["C", "4a", 0.3508, 0.2274, 0.5959], ["C", "4a", 0.4854, 0.1809, 0.907], ["O", "4a", 0.2927, 0.4416, 0.3954], ["O", "4a", 0.3971, 0.2919, 0.6287], ["N", "4a", 0.0619, 0.0521, 0.2105], ["N", "4a", 0.0894, 0.0549, 0.8453], ["N", "4a", 0.1823, 0.0551, 0.3712], ["N", "4a", 0.1993, 0.0074, 0.951], ["N", "4a", 0.2079, 0.2069, 0.1216], ["N", "4a", 0.2255, 0.2573, 0.0126], ["N", "4a", 0.304, 0.1967, 0.4339], ["N", "4a", 0.3169, 0.3093, 0.1052], ["N", "4a", 0.3625, 0.2959, 0.2783], ["N", "4a", 0.3881, 0.4532, 0.0541], ["H", "4a", 0.0112, 0.2624, 0.4527], ["H", "4a", 0.0882, 0.3426, 0.3934], ["H", "4a", 0.0489, 0.4152, 0.9609], ["H", "4a", 0.1212, 0.4707, 0.6529], ["H", "4a", 0.2001, 0.3895, 0.7762], ["H", "4a", 0.2368, 0.1974, 0.7566], ["H", "4a", 0.2639, 0.1424, 0.4184], ["H", "4a", 0.3127, 0.1215, 0.6842], ["H", "4a", 0.3659, 0.3974, 0.0622], ["H", "4a", 0.4186, 0.0884, 0.2344], ["H", "4a", 0.4644, 0.1495, 1.0069], ["H", "4a", 0.4721, 0.0028, 0.3394]], "relaxed_in": "r²SCAN+rVV10", "starting_structure": "a measured one from the Crystallography Open Database"}, "values": {"band_gap_eV": 4.46, "gap_type": "direct", "valence_top_at": "zone-boundary point k = (0.5, 0.5, 0)", "conduction_bottom_at": "zone-boundary point k = (0.5, 0.5, 0)", "least_direct_gap_eV": 4.46}, "ground_state": {"method": "r²SCAN+rVV10", "program": "dft", "energy_above_hull_meV_per_atom": 203, "band_gap_eV": 2.67, "magnetic_order": "antiferromagnetic"}, "notes_on_the_results": {"notes": ["The valence bands are as high at the zone-boundary point k = (0, 0, 0.5), to within 0.01 eV.", "The remaining notes are on the crystal's structure and ground state.", "Its volume ends 7% smaller than in the measured structure from which it began."]}, "run_times": {"this_property": ["HSE06 single point with band energies (66 atoms, 20 k-points, bands at 4 k-points, spin-polarised): 3.4 min on 32 vCPUs (AMD EPYC)."]}}